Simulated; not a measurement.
{"formula": "CuPtWO6", "space_group": "Pc", "property": "electric field gradients and quadrupole couplings", "method": {"name": "r²SCAN+U (U = 3 eV on Cu and 3 eV on W)", "program": "dft", "known_error": "In our tests on 74 crystals, none a known magnet or with a U, 83 quadrupole couplings lay typically 10% from the measured ones, but small ones can be far off, and in four salts with nearly degenerate d orbitals Fe's Mössbauer splittings were mostly 1.6 to 3 times too large."}, "notes": ["The gradients are for atoms at rest. Vzz is the tensor's principal value of largest size. A coupling is the size of eQVzz/h, for the isotope's tabulated quadrupole moment Q (Stone, IAEA, INDC(NDS)-0833, 2021). A site's number counts its element's sites in the structure's order.", "Spin–orbit coupling is left out, which can move the gradients at and beside Pt and W. In our tests it moved some heavy elements' by next to nothing, and Bi's in Bi₂Se₃ by over half.", "We haven't compared a gradient at W with measurement, so the known error doesn't cover it.", "The gradients are those of the magnetic state, whose order, uneven filling of the orbitals or slight distortion can give a site a gradient or an asymmetry that the structure's symmetry forbids. Where it makes a site's atoms differ, the largest is given. An NQR line leaves out the hyperfine field of that order, which would split it.", "The remaining notes are on the crystal's structure and ground state.", "In our tests on ten oxides and oxychlorides of divalent Cu, the gap in r²SCAN with a U missed measured ones by 0.4 eV on average, and was from 1.0 too narrow to 0.4 too wide.", "r²SCAN+U can choose the wrong magnetic order, or give one to a crystal that really has none.", "Where Cu is beyond divalent, the gap and the moments can be false: r²SCAN with a U gave both to LaCuO₃, whose films are paramagnetic metals (Wang et al., arXiv:2504.07369, 2025).", "With a U, an order of the d orbitals can distort a crystal far more than it really does."], "caution": "Some of these results are doubtful; see the notes after them.", "structure": {"cell": {"a": 4.626, "b": 4.642, "c": 10.158, "beta": 115.61}, "sites": [["Cu", "2a", 0, 0.2504, 0], ["Pt", "2a", 0.3257, 0.2359, 0.3307], ["W", "2a", 0.6668, 0.2601, 0.6694], ["O", "2a", 0.0201, 0.0716, 0.8258], ["O", "2a", 0.3202, 0.4413, 0.5042], ["O", "2a", 0.3793, 0.0267, 0.1722], ["O", "2a", 0.6066, 0.4718, 0.8104], ["O", "2a", 0.6952, 0.0695, 0.5059], ["O", "2a", 0.9656, 0.433, 0.1639]], "relaxed_in": "r²SCAN+U (U = 3 eV on Cu and 3 eV on W)", "starting_structure": "a calculated one from the Alexandria database"}, "values": {"sites": {"Cu": {"Vzz_1e21_V_per_m2": 22.6, "asymmetry": 0.48, "Vzz_axis": "towards a neighbouring O", "isotope": "63Cu", "quadrupole_coupling_size_MHz": 120, "highest_NQR_line_MHz": 62.3}, "Pt": {"Vzz_1e21_V_per_m2": null}, "W": {"Vzz_1e21_V_per_m2": -10.5, "asymmetry": 0.9}, "O1": {"Vzz_1e21_V_per_m2": 9.38, "asymmetry": 0.9, "isotope": "17O", "quadrupole_coupling_size_MHz": 5.81, "highest_NQR_line_MHz": 1.56}, "O2": {"Vzz_1e21_V_per_m2": 9.8, "asymmetry": 0.77, "isotope": "17O", "quadrupole_coupling_size_MHz": 6.07, "highest_NQR_line_MHz": 1.67}, "O3": {"Vzz_1e21_V_per_m2": 10.4, "asymmetry": 0.52, "isotope": "17O", "quadrupole_coupling_size_MHz": 6.46, "highest_NQR_line_MHz": 1.85}, "O4": {"Vzz_1e21_V_per_m2": 9.25, "asymmetry": 0.66, "isotope": "17O", "quadrupole_coupling_size_MHz": 5.73, "highest_NQR_line_MHz": 1.6}, "O5": {"Vzz_1e21_V_per_m2": 9.89, "asymmetry": 0.77, "isotope": "17O", "quadrupole_coupling_size_MHz": 6.12, "highest_NQR_line_MHz": 1.68}, "O6": {"Vzz_1e21_V_per_m2": -11.3, "asymmetry": 0.81, "isotope": "17O", "quadrupole_coupling_size_MHz": 6.96, "highest_NQR_line_MHz": 1.9}}}, "ground_state": {"method": "r²SCAN+U", "program": "dft", "energy_above_hull_meV_per_atom": 70, "magnetic_order": "antiferromagnetic"}, "notes_on_the_results": {"notes": ["In 10²¹ V/m², Vzz comes out as +1.59 (asymmetry 0.79) at Pt. That isn't given as a value, since it's what is left of large parts that cancel, on which our codes have disagreed.", "By Löwdin's projections, Cu's d orbitals hold 9.23 electrons, and dxy + dx²−y² − (dxz + dyz)/2 − dz² is +0.64, with z along the axis of Vzz. These counts move charge from anions to cations, so they compare only between sites with like neighbours, and to about 0.03 electron. A positive imbalance makes Vzz more positive, but uneven p orbitals, which aren't counted, often outweigh it.", "Where the asymmetry is near 1, Vzz's sign and axis say little.", "The remaining notes are on the crystal's structure and ground state.", "The crystal's relaxation began in space group P4_2nm with 18 atoms in the primitive cell, and didn't keep that symmetry.", "The electrons with a U may settle in several states, and this is the lowest that a search found in this cell."]}, "run_times": {"this_property": ["r²SCAN+U single point with electric field gradients (36 atoms, 96 k-points, spin-polarised): 74 s on 16 vCPUs (AMD EPYC).", "r²SCAN+U single point (36 atoms, 96 k-points, spin-polarised): 82 s on 16 vCPUs (AMD EPYC).", "Together these used 42 vCPU-minutes."]}}